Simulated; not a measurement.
{"formula": "NaMnF3", "space_group": "Pnma", "property": "band gap", "method": {"name": "HSE06, without phonons or spin–orbit coupling", "program": "dft", "known_error": "We have no test on such salts of divalent manganese, and in our tests on ten ionic halides without moments, to which it gave 4 to 6 eV, HSE06 was 1.1 to 2.6 eV narrower than the measured band gap."}, "notes": ["Excitations within a partly filled d shell can absorb light far below this gap.", "Coordinates of k are in the reciprocal axes of the conventional cell.", "The remaining notes are on the crystal's structure and ground state.", "r²SCAN+U can choose the wrong magnetic order, or give one to a crystal that really has none."], "values": {"band_gap_eV": 5.0, "gap_type": "indirect", "valence_top_at": "zone-boundary point k = (0, 0.5, 0.5)", "conduction_bottom_at": "Γ", "least_direct_gap_eV": 5.1, "least_direct_gap_at": "Γ", "sizes_of_the_largest_moments_within_atomic_spheres_μB": {"Mn": 4.26}}, "structure": {"cell": {"a": 5.756, "b": 7.968, "c": 5.506}, "sites": [["Na", "4c", 0.0616, 0.25, 0.5182], ["Mn", "4a", 0, 0, 0], ["F", "4c", 0.4428, 0.25, 0.3757], ["F", "8d", 0.1951, 0.5656, 0.3098]], "relaxed_in": "r²SCAN+U (U = 1.7 eV on Mn)", "starting_structure": "a measured one from the Crystallography Open Database"}, "ground_state": {"method": "r²SCAN+U", "program": "dft", "energy_above_hull_meV_per_atom": 0, "band_gap_eV": 3.89, "magnetic_order": "antiferromagnetic"}, "run_times": {"this_property": ["HSE06 single point with band energies (20 atoms, 24 k-points, bands at 5 k-points, spin-polarised): 48 s on 16 vCPUs (AMD EPYC)."]}}